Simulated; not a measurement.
{"formula": "Cr5O12", "space_group": "Pbcn", "property": "magnetic ground state among collinear orders", "method": {"name": "r²SCAN+U (U = 1 eV on Cr)", "program": "dft", "known_error": "On oxides and halides with a U in our tests, it told rightly whether a magnet has a net moment or is an antiferromagnet in 158 of 184, missed measured ordered moments by 0.3 μB on average, and gave an order to 10 of 11 that really have none. Its competing phases and elements may have used one too. Put on one zero, their energies agreed within 0.13 meV per atom in nine of ten, but about one magnetic run in fifty ended in another state."}, "notes": ["The moments are spins alone, and a site's is that within a sphere whose radius is about 0.4 of its atom's shortest bond.", "A label such as Cr2 counts that element's sites, in the structure's order.", "In our tests on oxides, the gap in r²SCAN with a U missed measured ones by 0.5 eV on average, and was about as often too wide as too narrow."], "caution": "Some of these results are doubtful; see the notes after them.", "values": {"magnetic_order": "antiferromagnetic", "kind_of_order_is_decided_in_this_method": true, "net_moment_μB_per_formula_unit": 0.0, "site_moments_μB": {"Cr2": [2.33, -2.33], "O1": [0.03, -0.03], "O3": [0.03, -0.03], "O4": [0.05, -0.05], "O6": [0.04, -0.04]}, "list_of_orders": [{"order": "the ground state's order (spins opposed in all of the Cr2–Cr2 pairs at 3.10 Å, none at 4.92 Å and half at 5.67 Å)", "energy_meV_per_magnetic_atom": -12.4}, {"order": "spins opposed in 3/4 of the Cr2–Cr2 pairs at 3.10 Å, 1/4 at 4.92 Å and half at 5.67 Å", "energy_meV_per_magnetic_atom": -9.0}, {"order": "spins opposed in none of the Cr2–Cr2 pairs at 3.10 Å, none at 4.92 Å and all at 5.67 Å", "energy_meV_per_magnetic_atom": -8.8}, {"order": "spins opposed in all of the Cr2–Cr2 pairs at 3.10 Å, all at 4.92 Å and half at 5.67 Å", "energy_meV_per_magnetic_atom": -8.1}, {"order": "parallel spins", "energy_meV_per_magnetic_atom": 0}]}, "structure": {"cell": {"a": 12.022, "b": 8.213, "c": 8.19}, "sites": [["Cr", "4c", 0, 0.1054, 0.25], ["Cr", "8d", 0.0869, 0.2521, 0.6101], ["Cr", "8d", 0.172, 0.3892, 0.9743], ["O", "8d", 0.0707, 0.2241, 0.3758], ["O", "8d", 0.0794, 0.2753, 0.8544], ["O", "8d", 0.0798, 0.0138, 0.6421], ["O", "8d", 0.0998, 0.4863, 0.5916], ["O", "8d", 0.2465, 0.4926, 0.8598], ["O", "8d", 0.2477, 0.2294, 0.589]], "relaxed_in": "r²SCAN+U (U = 1 eV on Cr)", "starting_structure": "a calculated one from the Materials Project"}, "ground_state": {"method": "r²SCAN+U", "program": "dft", "energy_above_hull_meV_per_atom": 15}, "notes_on_the_results": {"notes": ["By their coarse meshes of k-points, the list's energies can be several meV off.", "The crystal lies 15 meV per atom above another structure of this formula, one from the Materials Project in space group Pbcn too but with its atoms arranged differently.", "Spins are opposed in all of the Cr2–Cr2 pairs at 3.10 Å. The spins form alternating (012) layers, 1.8 Å apart.", "This is the lowest state found from 31 collinear starts. The list's distances and energies, per magnetic atom, are from rougher runs with fewer k-points, on the structure relaxed from parallel spins. With the full k-points, and relaxed only where that promised a gain, this state lies 12.4 meV per magnetic atom below parallel spins. Relaxing this order promised next to no gain, so its structure is the one to which the parallel start relaxed. The list leaves out further states, from −7.8 up. The atoms that count as magnetic here are 2/5 of the Cr."]}}